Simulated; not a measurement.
{"formula": "BaCu6Al12", "space_group": "R-3m", "property": "relaxed structure and formation energy", "method": {"name": "r²SCAN", "program": "dft", "known_error": "On alloys and other crystals with few anions or none in our tests, it missed measured formation enthalpies by 0.05 eV per atom and volumes by 1.5% on average. Its competing phases and elements may have used any of our builds. Put on one zero, their energies agreed within 0.13 meV per atom in nine of ten, but about one magnetic run in fifty ended in another state."}, "notes": ["A learned potential took the relaxation's first steps, and DFT finished it. No distortion of lower symmetry was looked for, except any that an order of spins or orbitals brings, so the crystal may be unstable against one.", "The hull is built from a list of measured and predicted phases of these elements, in the same method. Most of those were relaxed by a learned potential and then loosely by DFT, which in a few left the potential's cell as it was.", "In our tests the cohesive energies of 22 transition metals missed by 0.4 eV per atom on average, and a compound carries its elements' errors in proportion.", "The states at the Fermi level are averaged over about 0.1 eV.", "A label such as Al1 counts that element's sites, in the structure's order.", "The formation energy is relative to bcc Ba, fcc Cu and fcc Al.", "Our list of phases has no other structure of this formula, so none was compared."], "caution": "Some of these results are doubtful; see the notes after them.", "values": {"formation_energy_eV_per_atom": -0.165, "energy_above_hull_meV_per_atom": 86, "cohesive_energy_eV_per_atom": 3.77, "band_gap_eV": 0.0, "states_at_fermi_level_per_eV_per_atom": 0.27, "unenhanced_sommerfeld_coefficient_mJ_per_K2_per_mol_of_atoms": 0.63, "density_g_per_cm3": 4.28, "volume_Å3_per_atom": 17.2, "magnetic_order": "none", "dimensions_of_bonding": 3, "is_polar": false, "nearest_neighbours_Å": {"Cu–Al": 2.42, "Ba–Al": 3.51}, "neighbours": {"Ba": "6 Al at 3.51 Å and 12 Cu (6 at 3.81 and 6 at 4.07 Å)", "Cu": "7 Al at 2.42 to 2.65 Å, 1 Cu at 2.94 Å and 2 Ba at 3.81 and 4.07 Å [1 more Al at 3.79 Å]", "Al1": "4 Cu (2 at 2.42 and 2 at 2.54 Å) and 6 Al (2 at 2.72, 2 at 2.77 and 2 at 3.00 Å)", "Al2": "3 Cu (2 at 2.43 and 1 at 2.65 Å), 9 Al at 2.77 to 3.19 Å and 1 Ba at 3.51 Å"}, "lowest_mixture_of_other_formulas": [{"formula": "CuAl2", "space_group": "Fm-3m", "share_of_atoms": 0.474, "formation_energy_eV_per_atom": -0.211, "structure_is_from": "the Materials Project"}, {"formula": "BaCu2Al5", "space_group": "Immm", "share_of_atoms": 0.421, "formation_energy_eV_per_atom": -0.298, "structure_is_from": "Alexandria"}, {"formula": "CuAl", "space_group": "C2/m", "share_of_atoms": 0.105, "formation_energy_eV_per_atom": -0.238, "structure_is_from": "the Materials Project"}], "energy_above_that_mixture_meV_per_atom": 86}, "structure": {"cell": {"a": 11.777, "c": 8.162}, "sites": [["Ba", "3a", 0, 0, 0], ["Cu", "18h", 0.1336, 0.8664, 0.6736], ["Al", "18g", 0.3363, 0, 0.5], ["Al", "18h", 0.0896, 0.9104, 0.3677]], "relaxed_in": "r²SCAN", "before_relaxation": {"source": "a calculated one from the Alexandria database", "space_group": "R-3m", "cell": {"a": 11.383, "c": 8.676}, "sites": [["Ba", "3a", 0, 0, 0], ["Cu", "18h", 0.1466, 0.8534, 0.5967], ["Al", "18g", 0.3779, 0, 0.5], ["Al", "18h", 0.0864, 0.9136, 0.3427]]}}, "notes_on_the_results": {"notes": ["The crystal's relaxation moved far from the starting structure.", "No lower state came from starting with parallel spins."]}, "run_times": {"relaxation_and_ground_state": ["The learned potential PET-MAD, first guess at the structure, which DFT may not use (19 atoms): 10 s on 4 vCPUs (Intel Xeon).", "r²SCAN single point, 2 runs (19 atoms): 22 s (5×5×5 k-mesh, light settings) and 31 s (28 k-points, spin-polarised) on 4 vCPUs (Intel Xeon).", "r²SCAN single point, 3 runs (19 atoms): from 4 s (5×5×5 k-mesh, spin-polarised, light settings) to 13 s (7×7×7 k-mesh) on 16 vCPUs, summing to 30 s.", "r²SCAN relaxation (19 atoms, 175 k-points, 13 steps): 14 s on 16 vCPUs (AMD EPYC).", "r²SCAN single point with band energies (19 atoms, 175 k-points, bands at 103 k-points): 9 s on 16 vCPUs (AMD EPYC).", "Together these used 18 vCPU-minutes."]}}